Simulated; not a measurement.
{"formula": "CsRbCu2S2", "space_group": "P2_1/m", "property": "relaxed structure and formation energy", "method": {"name": "r²SCAN+rVV10", "program": "dft"}, "notes": ["A learned potential took the relaxation's first steps, and DFT finished it. No distortion of lower symmetry was looked for, except any that an order of spins or orbitals brings, so the crystal may be unstable against one.", "The hull is built from a list of measured and predicted phases of these elements, in the same method. Most of those were relaxed by a learned potential and then loosely by DFT, which in a few left the potential's cell as it was.", "In our tests the cohesive energies of 22 transition metals missed by 0.4 eV per atom on average, and a compound carries its elements' errors in proportion.", "A label such as S1 counts that element's sites, in the structure's order.", "The formation energy is relative to bcc Cs, bcc Rb, fcc Cu and orthorhombic S₈.", "Our list of phases has no other structure of this formula, so none was compared.", "r²SCAN+rVV10 puts Cu's and Ag's filled d levels too high, so such a compound's gap is typically 0.6 to 1.1 eV too narrow, and can close."], "structure": {"cell": {"a": 7.722, "b": 4.983, "c": 10.162, "beta": 108.86}, "sites": [["Cs", "2e", 0.2076, 0.25, 0.428], ["Rb", "2e", 0.1976, 0.25, 0.925], ["Cu", "4f", 0.496, 0.5001, 0.2364], ["S", "2e", 0.7347, 0.25, 0.2972], ["S", "2e", 0.7429, 0.25, 0.8208]], "relaxed_in": "r²SCAN+rVV10", "before_relaxation": {"source": "a guess, made by putting other elements into another crystal's structure, and relaxing or resizing it with learned potentials", "space_group": "P2_1/m", "cell": {"a": 7.778, "b": 5.016, "c": 10.392, "beta": 109.4}, "sites": [["Cs", "2e", 0.2109, 0.25, 0.4287], ["Rb", "2e", 0.2009, 0.25, 0.9252], ["Cu", "4f", 0.4942, 0.5001, 0.2348], ["S", "2e", 0.732, 0.25, 0.2938], ["S", "2e", 0.7438, 0.25, 0.8225]]}}, "values": {"formation_energy_eV_per_atom": -0.873, "energy_above_hull_meV_per_atom": 1, "cohesive_energy_eV_per_atom": 3.54, "band_gap_eV": 1.72, "gap_is_direct": true, "least_direct_gap_eV": 1.72, "density_g_per_cm3": 3.68, "volume_Å3_per_atom": 30.84, "magnetic_order": "none", "dimensions_of_bonding": 3, "is_polar": false, "nearest_neighbours_Å": {"Cu–S": 2.14, "Rb–S": 3.32, "Cs–S": 3.46}, "neighbours": {"Cs": "5 S (1 at 3.46 and 4 at 3.66 Å) and 4 Cu (2 at 3.62 and 2 at 3.66 Å)", "Rb": "5 S (1 at 3.32 and 4 at 3.51 Å) and 4 Cu (2 at 3.49 and 2 at 3.51 Å)", "Cu": "2 S at 2.14 Å (179° apart) and 2 Cu at 2.49 Å", "S1": "2 Cu at 2.14 Å (71° apart), 3 Cs (1 at 3.46 and 2 at 3.66 Å) and 2 Rb at 3.51 Å", "S2": "2 Cu at 2.14 Å (71° apart), 3 Rb (1 at 3.32 and 2 at 3.51 Å) and 2 Cs at 3.66 Å"}, "lowest_mixture_of_other_formulas": [{"formula": "CsCuS", "space_group": "Cmcm", "share_of_atoms": 0.5, "formation_energy_eV_per_atom": -0.892, "structure_is_from": "Alexandria"}, {"formula": "RbCuS", "space_group": "Cmcm", "share_of_atoms": 0.5, "formation_energy_eV_per_atom": -0.855, "structure_is_from": "OQMD"}], "energy_above_that_mixture_meV_per_atom": 1}, "notes_on_the_results": {"notes": ["The relaxed crystal is itself among the listed phases, one built by analogy with a form of CsRbCu₂Se₂.", "No moments survive from a start with parallel spins.", "The band gap is direct, at Γ."], "on_the_method": {"known_error": "On compounds with a large volume per atom in our tests, it missed measured formation enthalpies by 0.06 eV per atom and volumes by 1.7% on average. Its competing phases and elements may have used any of our builds. Put on one zero, their energies agreed within 0.13 meV per atom in nine of ten, but about one magnetic run in fifty ended in another state."}}, "run_times": {"relaxation_and_ground_state": ["The learned potential PET-MAD, first guess at the structure, which DFT may not use (12 atoms): 16 s on 4 vCPUs (Intel Xeon).", "r²SCAN+rVV10 single point (12 atoms, 32 k-points, spin-polarised): 26 s on 4 vCPUs (Intel Xeon).", "r²SCAN+rVV10 single point (12 atoms, 120 k-points): 15 s on 16 vCPUs (Intel Xeon).", "r²SCAN+rVV10 relaxation (12 atoms, 32 k-points, 5 steps): 19 s on 16 vCPUs (Intel Xeon).", "r²SCAN+rVV10 single point with band energies (12 atoms, 32 k-points, bands at 80 k-points): 11 s on 16 vCPUs (Intel Xeon).", "r²SCAN+rVV10 single point with band energies (12 atoms, 32 k-points, bands at 21 k-points): 24 s on 4 vCPUs (Intel Xeon).", "Together these used 16 vCPU-minutes."]}}